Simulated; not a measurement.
{"formula": "Ba2LaCu2VO8", "space_group": "P4/mmm", "property": "band gap", "method": {"name": "HSE06, without phonons or spin–orbit coupling", "program": "dft", "known_error": "In our tests on nine magnetic oxides of copper, HSE06's gap was always wider than the measured one, by 1.4 eV on average."}, "notes": ["Whether the gap is direct is judged in the zone of the magnetic cell, which is twice as large as the crystal's primitive cell and folds its bands.", "The remaining notes are on the crystal's structure and ground state.", "r²SCAN binds monovalent Cu in oxides too weakly against divalent Cu and the metal, by about 0.1 eV for each Cu atom in our test against measurement. So it makes Cu₂O unstable against CuO and Cu, though the real one is stable.", "Without a U, r²SCAN can turn an insulating oxide or halide with moments into a metal.", "r²SCAN can give a metal moments that are too large, or that the real one lacks, and can choose the wrong order."], "values": {"band_gap_eV": 0.46, "gap_type": "indirect", "least_direct_gap_eV": 1.15, "sizes_of_the_largest_moments_within_atomic_spheres_μB": {"Cu": 0.67}}, "structure": {"cell": {"a": 3.91, "c": 11.822}, "sites": [["Ba", "2g", 0, 0, 0.3194], ["La", "1a", 0, 0, 0], ["Cu", "2h", 0.5, 0.5, 0.1492], ["V", "1d", 0.5, 0.5, 0.5], ["O", "2e", 0, 0.5, 0.5], ["O", "2h", 0.5, 0.5, 0.3466], ["O", "4i", 0, 0.5, 0.1339]], "relaxed_in": "r²SCAN", "starting_structure": "a calculated one from the Open Quantum Materials Database"}, "ground_state": {"method": "r²SCAN", "program": "dft", "energy_above_hull_meV_per_atom": 86, "band_gap_eV": 0.0, "magnetic_order": "antiferromagnetic"}, "run_times": {"this_property": ["HSE06 single point with band energies, 5 runs (28 atoms, 75 k-points, spin-polarised): from 90 s to 5.4 min (both of those: bands at 3 k-points) on 32 vCPUs, summing to 13 min.", "PBEsol+U single point, 2 runs (28 atoms, 8 k-points, spin-polarised): 12 to 14 s each on 4 vCPUs (AMD EPYC).", "PBEsol+U search for the lowest filling of the orbitals (28 atoms, 8 k-points, spin-polarised, light settings): 2.2 min on 4 vCPUs (AMD EPYC).", "Together these used 7.0 vCPU-hours."]}}